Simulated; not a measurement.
{"formula": "CuMnHfS4", "space_group": "Imma", "property": "orbital make-up of the electronic states", "method": {"name": "r²SCAN, with Löwdin's projections of the states", "program": "our DFT code", "known_error": "In our tests on 61 crystals, our DFT code and VASP agreed within 0.05 eV on a centre and 1 point on a share nine times in ten, but another choice of orbitals often changes a share by 10 to 60% of itself, and typically moves a centre by 0.1 eV, or by 0.3 for an early metal's d and 0.7 for a metal's p."}, "notes": ["Our DFT code projects the states on free atoms' orbitals, made orthogonal by Löwdin's method, and our own script averages over energy, so counts and shares are approximate.", "A shell's centre is the mean energy of the middle 80% of its filled states, over all its element's atoms, and its marks are the means around their 10% and 90% points. Its count includes its share of the bonds, so a formally empty shell has one too.", "Energies are from the Fermi level, and states are counted down to −12 eV, or −17 for Hf 5d and S 3p. A shell may have gaps between its marks, so its centre is a mean and needn't be a level. Weight in a distant band can pull a mark far out, and the centre too.", "Densities of states are of both spins, and are converged to about 5%, except beside narrow peaks and in dips. Those at the Fermi level are averaged over about 0.1 eV, so beside a steep edge they take in its tail.", "The rest of the states lies in shells that aren't named, such as most elements' outer s, or in no orbital, as between the atoms. Most metals' empty p shells aren't projected on, so their neighbours' counts and shares take in part of that weight.", "These states are calculated without spin–orbit coupling, which would split Hf 5d.", "The remaining notes are on the crystal's structure and ground state.", "r²SCAN can give a metal moments that are too large, or that the real one lacks, and can choose the wrong order."], "caution": "The crystal's structure or ground state is in some doubt; see the notes after the results.", "structure": {"cell": {"a": 7.162, "b": 7.097, "c": 10.498}, "sites": [["Cu", "4e", 0, 0.25, 0.6124], ["Mn", "4a", 0, 0, 0], ["Hf", "4c", 0.25, 0.25, 0.25], ["S", "8h", 0, 0.0014, 0.2506], ["S", "8i", 0.2308, 0.25, 1.005]], "relaxed_in": "r²SCAN", "starting_structure": "a calculated one, made by putting other elements into a structure from the Materials Project or the Crystallography Open Database and relaxing it with the learned potential PET-OMat"}, "values": {"filled_shells": {"Cu 3d": {"electrons_per_atom": 9.7, "centre_eV": -2.0, "lower_mark_eV": -3.9, "upper_mark_eV": -0.9}, "Mn 3d": {"electrons_per_atom": 5.3, "centre_eV": -3.45, "lower_mark_eV": -5.0, "upper_mark_eV": -1.4}, "Hf 5d": {"electrons_per_atom": 2.6, "centre_eV": null, "lower_mark_eV": null, "upper_mark_eV": -1.4}, "S 3p": {"electrons_per_atom": 4.8, "centre_eV": -3.57, "lower_mark_eV": -5.5, "upper_mark_eV": -1.2}}, "states_at_the_fermi_level_per_eV_per_atom": 0.084, "mean_states_per_eV_per_atom_in_ranges_from_the_fermi_level": {"−1.5 to 0 eV": 0.68, "−0.3 to 0 eV": 0.2, "0 to 0.3 eV": 0.28, "0 to 1.5 eV": 0.21}, "shares_at_the_fermi_level_percent": {"S 3p": 51, "Mn 3d": 25, "Cu 3d": 13, "Hf 5d": 7, "the rest": 5}, "states_at_the_fermi_level_per_eV_per_atom_of_its_element": {"Cu 3d": 0.074, "Mn 3d": 0.14, "Hf 5d": 0.042, "S 3p": 0.075}}, "ground_state": {"method": "r²SCAN", "program": "our DFT code", "energy_above_hull_meV_per_atom": 2, "magnetic_order": "antiferromagnetic", "kind_of_order_is_decided_in_this_method": false}, "notes_on_the_results": {"notes": ["Part of Hf 5d lies far down, among the s bands, which pull its lower mark down to −12.6 eV, and can pull its centre too, which comes out at −4.64 eV, so neither is given as a value.", "Within 1.5 eV of the Fermi level the density of states, per eV and atom and averaged over about 0.1 eV, is highest (1.36) at −1.30 eV. It stays above half of that from −1.98 to −0.83 eV, which reaches beyond those 1.5 eV. Within 1.5 eV of the Fermi level it is lowest (0.070) at +0.70 eV.", "The remaining notes are on the crystal's structure and ground state.", "The magnetic order is undecided, since the lowest states are too close to rank with confidence.", "Against the structure on which the magnetic orders were first compared, the lowest one's relaxation strains the crystal by up to 3.2% and shifts atoms by up to 0.06 Å.", "The ground state's bands, in r²SCAN, touch or overlap only slightly, and that functional can close a real gap."]}, "run_times": {"this_property": ["Our DFT code, r²SCAN single point with density of states (14 atoms, 7×7×7 k-mesh, 13×13×13 k-mesh for the density of states, spin-polarised): 3.4 min on 16 vCPUs (AMD EPYC)."]}}